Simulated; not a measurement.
{"formula": "Na4Al3Si3O12", "space_group": "P-43n", "property": "phonon spectrum", "method": {"name": "harmonic phonons by finite displacements in r²SCAN", "program": "The DFT code for the forces and phonopy 4.13 for the interpolation, with our own scripts for the force constants and sums", "known_error": "In our tests on crystals that r²SCAN makes magnetic metals, the highest optical frequency at Γ, without any longitudinal shift, was typically 4% from the measured one and at worst 19% (12 crystals), but it gave a stable ferromagnet (hcp Co) a large imaginary mode in two programs."}, "notes": ["The force constants are from frozen waves at 4 distinct wavevectors, on a superlattice that is at least 17 Å across.", "The electrons are smeared by 0.15 eV, which weakens any anomaly that comes from the Fermi surface.", "The sums over the modes are given whether or not the crystal survives to each temperature, and leave out anharmonicity, thermal expansion, the electrons' part and the spins' part.", "The k-points can move a metal's low modes far: in our tests a denser mesh raised one by half in one metal, and made a large imaginary one real in another.", "The spectrum is that of this magnetic state, and weak moments that the real metal lacks could hide an instability.", "An instability that the Fermi surface causes between the calculated wavevectors could be missed, as could a weak one to a uniform strain.", "The Debye temperature is that of a Debye spectrum with the same mean frequency, and can lie far from the usual one, which rests on the sound waves.", "The dispersion's lines are in the reciprocal axes of the conventional cell, and run from Γ up to the wave that doubles the primitive cell. A point with * is interpolated, which is least sure for the lowest branches, and can make a real mode imaginary. Only the lowest and the highest modes are listed, and … stands for the rest.", "The remaining notes are on the crystal's structure and ground state.", "r²SCAN can choose the wrong magnetic order, or give one to a crystal that really has none."], "caution": "Some of these results are doubtful; see the notes after them.", "values": {"has_imaginary_modes": false, "highest_frequency_cm-1": 1073, "optical_frequencies_at_gamma_cm-1": [94, 94, 94, 97, 97, 97, 102, 102, 102, 122, 122, 122, 123, 123, 123, 125, 131, 131, 131, 143, 143, 146, 155, 155, 155, 170, 170, 170, 175, 175, 199, 199, 199, 199, 199, 199, 215, 229, 229, 229, 236, 236, 238, 238, 238, 263, 263, 263, 267, 279, 279, 279, 290, 290, 295, 295, 295, 347, 347, 347, 349, 366, 366, 366, 404, 404, 405, 405, 405, 405, 405, 405, 425, 425, 425, 457, 457, 457, 467, 479, 479, 496, 496, 508, 567, 567, 567, 608, 608, 625, 625, 625, 672, 672, 672, 697, 713, 713, 713, 728, 728, 728, 733, 733, 733, 957, 967, 967, 967, 974, 974, 974, 979, 985, 985, 985, 987, 987, 987, 1007, 1007, 1016, 1016, 1016, 1052, 1052, 1070, 1070, 1070], "frequencies_at_zone_boundary_cm-1": {"M": [64, 68, 68, 71, 80, 80, 93, 97, 102, 102, 106, 106, 118, 118, 121, 122, 130, 130, 131, 134, 141, 141, 141, 152, 152, 153, 155, 164, 168, 170, 172, 174, 175, 175, 175, 182, 182, 185, 203, 203, 215, 218, 218, 228, 228, 250, 253, 253, 260, 270, 270, 270, 272, 281, 291, 293, 302, 318, 318, 328, 332, 339, 348, 351, 351, 360, 363, 365, 374, 374, 392, 392, 409, 427, 427, 435, 438, 438, 443, 474, 487, 487, 490, 490, 491, 499, 521, 521, 559, 570, 585, 615, 632, 632, 643, 671, 677, 685, 693, 693, 705, 711, 718, 718, 736, 736, 748, 748, 961, 965, 965, 965, 966, 974, 986, 986, 987, 987, 988, 988, 996, 996, 1008, 1008, 1015, 1017, 1035, 1045, 1064, 1066, 1066, 1071], "X": [71, 71, 72, 72, 80, 80, 97, 97, 100, 100, 108, 108, 113, 113, 123, 123, 123, 123, 126, 126, 135, 135, 145, 145, 155, 155, 160, 160, 166, 166, 171, 171, 177, 177, 184, 184, 188, 188, 207, 207, 222, 222, 231, 231, 234, 234, 248, 248, 268, 268, 275, 275, 284, 284, 291, 291, 295, 295, 307, 307, 339, 339, 341, 341, 361, 361, 368, 368, 391, 391, 414, 414, 414, 414, 424, 424, 431, 431, 456, 456, 472, 472, 488, 488, 502, 502, 512, 512, 581, 581, 613, 613, 615, 615, 656, 656, 675, 675, 704, 704, 707, 707, 731, 731, 732, 732, 734, 734, 962, 962, 966, 966, 974, 974, 985, 985, 986, 986, 987, 987, 992, 992, 1013, 1013, 1016, 1016, 1034, 1034, 1064, 1064, 1070, 1070], "R": [74, 74, 74, 74, 103, 103, 103, 103, 103, 103, 112, 112, 112, 112, 112, 112, 123, 123, 148, 148, 148, 148, 148, 148, 155, 155, 155, 155, 155, 155, 166, 166, 166, 166, 166, 166, 203, 203, 203, 203, 203, 203, 219, 219, 219, 219, 265, 265, 265, 265, 265, 265, 285, 285, 313, 313, 313, 313, 313, 313, 356, 356, 356, 356, 356, 356, 369, 369, 375, 375, 375, 375, 375, 375, 438, 438, 438, 438, 486, 486, 486, 486, 486, 486, 519, 519, 519, 519, 519, 519, 630, 630, 630, 630, 630, 630, 699, 699, 699, 699, 699, 699, 719, 719, 719, 719, 763, 763, 965, 965, 965, 965, 965, 965, 986, 986, 986, 986, 991, 991, 1006, 1006, 1006, 1006, 1006, 1006, 1058, 1058, 1058, 1058, 1058, 1058]}, "dispersion_cm-1": {"(ζ, 0, 0)": {"ζ = 0": [0, 0, 0, 94, 94, 94, 97, 97, 97, 102, 102, 102, 122, 122, 122, 123, 123, 123, 125, 131, 131, 131, 143, 143, 146, 155, 155, 155, 170, 170, 170, 175, 175, 199, 199, 199, 199, 199, 199, "…", 987, 987, 987, 1007, 1007, 1016, 1016, 1016, 1052, 1052, 1070, 1070, 1070], "ζ = 1/4*": [38, 38, 50, 91, 91, 93, 95, 95, 99, 105, 107, 107, 117, 117, 117, 119, 124, 125, 125, 129, 129, 136, "…", 1016, 1016, 1050, 1056, 1070, 1070, 1070], "ζ = 1/2": [71, 71, 72, 72, 80, 80, 97, 97, 100, 100, 108, 108, 113, 113, 123, 123, 123, 123, 126, 126, 135, 135, 145, 145, 155, 155, 160, 160, 166, 166, "…", 1013, 1013, 1016, 1016, 1034, 1034, 1064, 1064, 1070, 1070]}, "(ζ, ζ, 0)": {"ζ = 0": [0, 0, 0, 94, 94, 94, 97, 97, 97, 102, 102, 102, 122, 122, 122, 123, 123, 123, 125, 131, 131, 131, 143, 143, 146, 155, 155, 155, 170, 170, 170, 175, 175, 199, 199, 199, 199, 199, 199, "…", 987, 987, 987, 1007, 1007, 1016, 1016, 1016, 1052, 1052, 1070, 1070, 1070], "ζ = 1/4*": [47, 51, 71, 79, 86, 90, 93, 96, 99, 105, 108, 109, 113, 116, 118, "…", 1050, 1057, 1068, 1070, 1072], "ζ = 1/2": [64, 69, 69, 71, 80, 80, 93, 97, 102, 102, 106, 106, 118, 118, 121, 122, 130, 130, 131, 134, 141, 141, "…", 1035, 1045, 1064, 1066, 1066, 1071]}, "(ζ, ζ, ζ)": {"ζ = 0": [0, 0, 0, 94, 94, 94, 97, 97, 97, 102, 102, 102, 122, 122, 122, 123, 123, 123, 125, 131, 131, 131, 143, 143, 146, 155, 155, 155, 170, 170, 170, 175, 175, 199, 199, 199, 199, 199, 199, "…", 987, 987, 987, 1007, 1007, 1016, 1016, 1016, 1052, 1052, 1070, 1070, 1070], "ζ = 1/4*": [60, 60, 77, 79, 79, 87, 87, 98, 98, 105, 109, 115, 115, 116, 116, 123, 123, 126, 130, 132, 132, 137, "…", 1016, 1019, 1054, 1054, 1068, 1068, 1073], "ζ = 1/2": [74, 74, 74, 74, 103, 103, 103, 103, 103, 103, 112, 112, 112, 112, 112, 112, 123, 123, 148, 148, 148, 148, 148, 148, 155, 155, 155, 155, 155, 155, 166, 166, 166, 166, 166, 166, 203, 203, 203, 203, 203, 203, 219, 219, 219, 219, 265, 265, 265, 265, 265, 265, 285, 285, 313, 313, 313, 313, 313, 313, 356, 356, 356, 356, 356, 356, 369, 369, "…", 965, 965, 965, 965, 965, 965, 986, 986, 986, 986, 991, 991, 1006, 1006, 1006, 1006, 1006, 1006, 1058, 1058, 1058, 1058, 1058, 1058]}}, "density_of_states": {"bin_width_cm-1": 100, "percent_of_modes": [7, 22, 14, 11, 11, 3, 7, 7, 0, 10, 8]}, "mean_frequency_cm-1": 455, "mean_frequency_by_element_cm-1": {"Na": 160, "Al": 493, "Si": 599, "O": 509}, "debye_temperature_of_the_mean_frequency_K": 874, "widest_gap_cm-1": 194, "branch_groups": [{"branches": 108, "range_cm-1": [0, 763], "kinetic_energy_percent": {"O": 50, "Na": 22, "Al": 16, "Si": 12}}, {"branches": 24, "range_cm-1": [957, 1073], "kinetic_energy_percent": {"O": 74, "Si": 21}}], "zero_point_energy_meV_per_atom": 84.7, "vibrational_free_energy_meV_per_atom": {"50 K": 85, "100 K": 83, "200 K": 75, "298 K": 59, "600 K": -19, "1000 K": -175}, "vibrational_entropy_J_per_K_mol_atoms": {"50 K": 1.2, "100 K": 4.6, "200 K": 11.7, "298 K": 17.7, "600 K": 31.4, "1000 K": 43.2}, "isochoric_heat_capacity_J_per_K_mol_atoms": {"50 K": 2.8, "100 K": 7.3, "200 K": 13.3, "298 K": 16.9, "600 K": 21.9, "1000 K": 23.7}, "isochoric_specific_heat_at_298_K_J_per_g_K": 0.827, "mean_on_site_force_constant_N_per_m": {"Na": 40, "Al": 481, "Si": 764, "O": 343}, "rms_displacement_along_one_axis_at_298_K_Å": {"Na": 0.138, "Al": 0.079, "Si": 0.076, "O": 0.102}, "rms_displacement_along_one_axis_at_0_K_Å": {"Na": 0.073, "Al": 0.045, "Si": 0.042, "O": 0.06}}, "structure": {"cell": {"a": 8.865}, "sites": [["Na", "8e", 0.176, 0.176, 0.176], ["Al", "6c", 0.25, 0.5, 0], ["Si", "6d", 0.25, 0, 0.5], ["O", "24i", 0.0647, 0.3615, 0.6488]], "relaxed_in": "r²SCAN", "starting_structure": "a calculated one from the Materials Project"}, "ground_state": {"method": "r²SCAN", "program": "dft", "energy_above_hull_meV_per_atom": 26, "magnetic_order": "ferromagnetic", "kind_of_order_is_decided_in_this_method": false}, "notes_on_the_results": {"notes": ["The zone's boundary is listed only where a wave doubles the cell. The softest mode there has 45% of its kinetic energy on O, 28% on Na, 16% on Si and 11% on Al. O moves furthest.", "It's calculated as a metal, without LO–TO splitting, so if the real crystal has a gap, the top of each band of modes may be too low.", "The forces are those of its calculated ferromagnetic order at 0 K.", "The remaining notes are on the crystal's structure and ground state.", "The magnetic order is undecided, since a rougher run with opposed spins, which are slight within the atomic spheres, ended near or below parallel spins and wasn't followed up.", "In r²SCAN, a gap as narrow as this crystal's is often half the real one, or less."]}, "run_times": {"this_property": ["r²SCAN single point, 53 runs (spin-polarised): from 44 s (44 atoms, 128 k-points) to 8.7 min (88 atoms, 64 k-points) on 16 vCPUs, summing to 4.0 h.", "phonopy, phonon spectrum and thermal properties from given force constants (44 atoms): 2 s on 4 vCPUs (AMD EPYC).", "phonopy, phonon density of states from given force constants (44 atoms): 3 s on 4 vCPUs (AMD EPYC).", "phonopy, phonon dispersion from given force constants (44 atoms): 2 s on 4 vCPUs (AMD EPYC).", "Together these used 65 vCPU-hours."]}}